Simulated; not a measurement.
{"step": "CH4* → CH3* + H*", "covered_by": "Al(CH3)*, 6 in the cell, or 4.4 a nm²", "face": "γ-TiAl(110)", "about": "Part of a network of reactions for the thermal atomic layer deposition of TiAl on itself. The slab was cut from the crystal at rev-vdW-DF2's lattice (a = 2.808, c = 4.064 Å), and is 8.4 Å thick, with its lowest 57% of atoms held and Al outermost. Its indices are those of the usual four-atom cell, whose a is √2 times that one. In rev-vdW-DF2 it had the lowest surface energy, by only 1 to 3%, of 8 endings of 5 low-index faces that aren't polar, each in its smallest cell, at chemical potentials midway between those of the film's equilibria with its two neighbouring solids. In rev-vdW-DF2's tests of this slab with Cl, CO and an adatom, a finer k-mesh than the energies' moved an energy of adsorption by up to 0.02 eV (1.3%), a wider cell (where the site was the same) by 0.02 eV (1.4%), and more held layers by 0.09 eV (6.0%), where the percentages are of those energies' mean size. The film is taken to be this form of the crystal, though it may grow in another, or be amorphous. The clean slab has no moment in rev-vdW-DF2, but r²SCAN+rVV10 has a magnetic state that is 5 meV an atom lower, which isn't used.", "method": "Plane-wave PAW DFT in our DFT code. rev-vdW-DF2 made the structures and vibrations, from starts that learned potentials proposed, and r²SCAN+rVV10, optB88-vdW and RPBE are single points on those structures. optB88-vdW is close kin to rev-vdW-DF2, so their agreement shows little. RPBE has no dispersion, so it binds large fragments too weakly, to the slab and to each other. A star marks what is adsorbed. Energies are electronic, with no zero-point energy unless they say so. PET-MAD ran with D3 dispersion. The slab is Al48Ti36, with its lowest 48 atoms held, in a cell of 1.37 nm² by 25 Å, with a dipole correction. Its k-mesh is 2×2 shifted for structures and 3×3 for energies, which are extrapolated from a Gaussian smearing of 0.2 eV. Each energy had a search for lower electronic states. rev-vdW-DF2's also tested for a magnet, and the other methods have spin only where it found one. In a bond or a structure the slab's atoms are marked (s) and the layer's (l), and z is from the slab's highest atom under the layer alone. Atoms count as bonded within 1.22 times the sum of their covalent radii plus 0.1 Å, and hollows of different stacking aren't told apart. Wavenumbers are with the slab held still, so by the reduced mass the stretch of a bond to one of its atoms is too low, by up to about half where that atom is much the lighter. The layer is held still too, so the stretch of a heavy atom's bond to one of its light atoms can be several times too low. The layer's copies are spectators, and whatever the equation names is added to them. Every structure has that same count, which stay whole on the slab but are arranged anew, and its energy is taken against the layer alone, as its own search arranged it, which needn't be the lowest way. What is added can squeeze the spectators into the rest of a small cell, which can cost more than on a wide face at this coverage. Only a metal atom that is added, bare or in a complex, may bond to spectators, and not if one of its ligands is their like. Any other bond to one counts as another species, and so as another step. Whether such a layer would form, or last at a process's temperature, isn't tested here. Each reactant and product is at its lowest found, in a cell of its own with the whole layer.", "the_layer_alone_in_rev-vdW-DF2": {"copies_by_their_bonds": {"Al to 4 Al and 1 Ti": 6}}, "search": "The learned potential PET-MAD began 18 scans and 40 guesses with the bonds half made, tried tops in 112 further arrangements of the spectators, and refined the lowest. DFT tried 3 of its lowest paths, and a lower one may exist. Moves between sites, of the spectators too, are taken to be faster than the step.", "known_errors": ["Against 15 barriers of small molecules on Ru, Rh, Ir and NiAl, derived from measurements (three are those of functionals that match molecular beams, one of them RPBE), the mean absolute error was 0.41 eV (46% of the mean size) in rev-vdW-DF2, 0.50 (55%) in r²SCAN+rVV10, 0.35 (39%) in optB88-vdW and 0.16 (18%) in RPBE. On average rev-vdW-DF2 put the 7 from the gas 0.56 eV (77%) too low, the 5 splittings on the surface 0.29 eV (31%) too low and the 3 recombinations 0.28 eV (22%) too high. In rev-vdW-DF2, 29 differences between them of over 0.2 eV (0.87 on average) were 58% off, and 86% had the right sign. So rev-vdW-DF2 missed our pass mark (0.2 eV and 25%, with differences under 50% off and 85% right in sign). RPBE met it. Trends between faces are barely tested. No measured case had a halogen, a precursor or a large ligand, or was on Mo or a silicide.", "That check is of clean faces. Among spectators only two values were checked, water's binding among O on Ru and CO's barrier to burning among O on Rh (with 0.44 of a layer, against the measured 0.5), and the mean absolute error was 0.18 eV (20% of the mean size) in rev-vdW-DF2, 0.33 (37%) in r²SCAN+rVV10, 0.18 (21%) in optB88-vdW and 0.27 (30%) in RPBE. These are too few for a pass.", "A lower arrangement may exist. A fragment that is no step's reactant has seldom had such a start.", "Of 161 random states and tops on covered faces, a search twice as long from another seed found one lower by over 0.1 eV for 29 (18%), by 1.12 eV at most, and only a higher one for 25. It found one for 1 of the 2 that had none.", "In 14 random cases with no spin in the narrower cells, VASP's r²SCAN+rVV10 gave the saddles' heights over their two ends within 0.008 eV of this program's on average (1.0% of their mean size), and 0.04 eV at worst."], "outcome": "The top is a saddle that was converged on DFT's forces, with a negative curvature along its mode. DFT relaxations from its two sides gave the structures before and after it. Those could stop at 0.05 eV/Å, so either may be a shelf and no true minimum.", "top_above_the_reactants_eV": {"covered": {"rev-vdW-DF2": 1.8, "r²SCAN+rVV10": 1.89, "optB88-vdW": 1.85, "RPBE": 2.07, "range": "0.27 eV, 14% of their mean size (0.09 eV without RPBE)"}, "clean": {"rev-vdW-DF2": 1.5, "r²SCAN+rVV10": 1.52, "optB88-vdW": 1.56, "RPBE": 1.77}}, "top_above_the_free_molecule_eV": {"covered": {"rev-vdW-DF2": 1.65, "r²SCAN+rVV10": 1.74, "optB88-vdW": 1.63, "RPBE": 2.25, "range": "0.62 eV, 34% of their mean size (0.11 eV without RPBE)", "signs": "agree"}, "clean": {"rev-vdW-DF2": 1.39, "r²SCAN+rVV10": 1.41, "optB88-vdW": 1.42, "RPBE": 1.81}}, "top_above_the_products_eV": {"covered": {"rev-vdW-DF2": 1.22, "r²SCAN+rVV10": 1.25, "optB88-vdW": 1.26, "RPBE": 1.16, "range": "0.10 eV, 8% of their mean size (0.04 eV without RPBE)"}, "clean": {"rev-vdW-DF2": 1.36, "r²SCAN+rVV10": 1.39, "optB88-vdW": 1.44, "RPBE": 1.41}}, "reaction_energy_eV": {"covered": {"rev-vdW-DF2": 0.58, "r²SCAN+rVV10": 0.63, "optB88-vdW": 0.59, "RPBE": 0.9, "range": "0.32 eV, 47% of their mean size (0.05 eV without RPBE)", "signs": "agree"}, "clean": {"rev-vdW-DF2": 0.13, "r²SCAN+rVV10": 0.13, "optB88-vdW": 0.12, "RPBE": 0.36}}, "rise_of_the_top_from_the_clean_face_eV": {"rev-vdW-DF2": 0.27, "r²SCAN+rVV10": 0.33, "optB88-vdW": 0.22, "RPBE": 0.44, "range": "0.22 eV, 70% of their mean size (0.11 eV without RPBE)", "signs": "agree"}, "rates": {"about": "By transition-state theory, at kT/h over the highest in free energy of the top and the two sides, with no tunnelling, diffusion or count of equivalent paths. Where two fragments meet, a constant is per site, and is to be multiplied by both coverages. The adsorbate's atoms vibrate harmonically on a rigid slab, with imaginary modes and those under 50 cm⁻¹ raised to that, which understates the entropy of what is loosely bound. They leave out the layer's own vibrations and the entropy of its arrangements.", "°C": [200, 300, 400], "forward": {"rev-vdW-DF2_zero_point_change_to_the_top_eV": -0.16, "rev-vdW-DF2_prefactor_over_the_top_at_300_°C_per_s": "3.2e+10", "log10_rate_constant_per_s": {"rev-vdW-DF2": [-7.0, -3.9, -1.8], "r²SCAN+rVV10": [-7.8, -4.7, -2.4], "optB88-vdW": [-7.4, -4.3, -2.1], "RPBE": [-9.8, -6.3, -3.8], "range": [2.8, 2.4, 2.0], "range_without_RPBE": [0.8, 0.8, 0.6]}}, "backward": {"rev-vdW-DF2_zero_point_change_to_the_top_eV": -0.05, "rev-vdW-DF2_prefactor_over_the_top_at_300_°C_per_s": "1.1e+13", "log10_rate_constant_per_s": {"rev-vdW-DF2": [0.6, 2.8, 4.4], "r²SCAN+rVV10": [0.2, 2.5, 4.1], "optB88-vdW": [0.2, 2.5, 4.1], "RPBE": [1.2, 3.3, 4.8], "range": [1.0, 0.8, 0.7], "range_without_RPBE": [0.4, 0.3, 0.3]}}, "from_the_gas": {"about": "Of an ideal gas that is trapped at every collision, and then either leaves or takes this step, on 15 sites a nm². It assumes a free way to where the path begins, which may be a ready hole in the layer, so the real chance may be orders of magnitude lower.", "collisions_per_site_and_s_at_10_Pa": [20000.0, 18000.0, 17000.0], "log10_chance_per_collision_if_the_way_in_is_free": {"rev-vdW-DF2": [-18.6, -15.6, -13.5], "r²SCAN+rVV10": [-19.5, -16.4, -14.2], "optB88-vdW": [-18.4, -15.5, -13.4], "RPBE": [-24.9, -20.9, -18.0], "range": [6.5, 5.4, 4.6], "range_without_RPBE": [1.1, 0.9, 0.8]}}}, "in_rev-vdW-DF2": {"apart": {"CH4*": "it lies clear of the slab", "CH3*": "C to 1 Al", "H*": "H to 1 Al and 2 Ti"}, "along_the_path": {"before": {"eV_against_the_top_on_the_structures_mesh": -1.8, "parting_C1–H3_Å": 1.1, "bonded": "it lies clear of the slab"}, "top": {"eV_against_the_top_on_the_structures_mesh": 0.0, "parting_C1–H3_Å": 1.53, "bonded": "C to 1 Al; H to 2 Al"}, "after": {"eV_against_the_top_on_the_structures_mesh": -1.19, "parting_C1–H3_Å": 2.57, "bonded": "C to 1 Al; H to 2 Al and 1 Ti"}}, "at_the_top": {"bonds_to_the_slab_Å": {"C1–Al(s)": [2.26], "H3–Al(s)": [1.78, 1.95]}, "own_bonds_Å": {"C1–H2": 1.1, "C1–H4": 1.1, "C1–H5": 1.1}, "bader_charge_e": -0.93, "bader_charges_e": {"C1": -0.48, "H2": 0.01, "H3": -0.5, "H4": 0.02, "H5": 0.01}, "work_function_eV": {"the_layer_alone": 4.02, "with_it": 4.01}, "wavenumbers_cm-1": "1221i 118 212 241 303 312 752 827 1089 1317 1386 1399 2898 2975 3013", "to_the_nearest_spectators_Å": ["C1–Al(l) 3.33", "C1–Al(l) 3.35", "H3–Al(l) 3.38"], "structure_Å": "C1 0.00 0.00 2.44; H2 -0.89 -0.51 2.85; H3 -0.02 -0.95 1.24; H4 -0.01 1.04 2.81; H5 0.92 -0.48 2.82; Al(s) -0.02 0.53 0.24; Al(s) 0.01 -2.42 -0.03; Al(l) 2.07 2.34 1.31; Al(l) -2.13 2.32 1.31; Al(l) -2.04 -3.66 1.27"}}, "notes": ["In RPBE the reactant lies above the free molecule at this structure, so barriers and rates from that state mean little there."], "run_times": ["a search for a fragment's layers with the learned potential PET-MAD (204 atoms): 15,503 s on 16 vCPUs (AMD EPYC).", "anneals by molecular dynamics, and relaxations with a learned potential, and not DFT (114 atoms): 126 s on one shared H100.", "relaxations with a learned potential, and not DFT (114 atoms): 1 s on one shared H100.", "rev-vdW-DF2 relaxation of a slab in our DFT code, 5 runs (114 atoms): 226 to 281 s each on 16 vCPUs (AMD EPYC, Intel Xeon).", "rev-vdW-DF2 single point on a slab in our DFT code, with a search for lower electronic states, 4 runs (114 to 119 atoms): 35 to 593 s each on 16 vCPUs (AMD EPYC, Intel Xeon).", "a search for a fragment's poses with the learned potential PET-MAD (89 atoms): 77 s on 16 vCPUs (AMD EPYC).", "a search for a step's saddles with the learned potential PET-MAD, 2 runs (89 to 119 atoms): 1,681 to 3,053 s each on 16 vCPUs (AMD EPYC).", "a search for a fragment's poses among spectators with the learned potential PET-MAD (119 atoms): 557 s on 16 vCPUs (AMD EPYC).", "rev-vdW-DF2 search for a saddle and its ends in our DFT code, with the learned potential PET-MAD choosing the steps (119 atoms): 1,344 s on 16 vCPUs (Intel Xeon).", "r²SCAN+rVV10 single point on a slab in our DFT code, with a search for lower electronic states, 2 runs (114 to 119 atoms): 224 to 450 s each on 16 vCPUs (Intel Xeon).", "optB88-vdW single point on a slab in our DFT code, with a search for lower electronic states, 2 runs (114 to 119 atoms): 48 to 80 s each on 16 vCPUs (AMD EPYC, Intel Xeon).", "RPBE single point on a slab in our DFT code, with a search for lower electronic states, 2 runs (114 to 119 atoms): 42 to 101 s each on 16 vCPUs (AMD EPYC, Intel Xeon).", "rev-vdW-DF2 force constants of an adsorbate by finite differences in our DFT code (119 atoms): 1,025 s on 16 vCPUs (Intel Xeon)."]}